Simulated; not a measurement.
{"formula": "SrN2I2", "space_group": "C2/m", "property": "effective masses", "method": {"name": "r²SCAN+rVV10 without spin–orbit coupling or phonons, as the bare bands' conductivity masses, averaged over each edge's carriers at 300 K", "program": "The DFT code and BoltzTraP2 26.3.1", "known_error": "In our tests against HSE06 with spin–orbit coupling, r²SCAN's mean masses were 8% off for the electrons of 12 semiconductors and 13% off for the holes of nine, which were mostly too light."}, "notes": ["The layers lie in the ab plane.", "A carrier's mass is the harmonic mean over directions.", "The distance to the next band is the least at one k-point, among the states within 0.1 eV of the edge.", "Spin–orbit coupling on its heavy atoms can change the masses markedly.", "Values are capped at 50 mₑ. A heavier mass is only rough, and the interpolation's noise can make it far too light.", "Coordinates of k are in the reciprocal axes of the conventional cell.", "The remaining notes are on the crystal's structure and ground state.", "The gap in r²SCAN+rVV10 is typically 20 to 30% too narrow, by our tests.", "With spin–orbit coupling a gap in r²SCAN+rVV10 is usually too narrow, so it needn't be nearer the real one than the gap without."], "caution": "Some of these results are doubtful; see the notes after them.", "structure": {"cell": {"a": 8.139, "b": 4.738, "c": 9.782, "beta": 91.68}, "sites": [["Sr", "2a", 0, 0, 0], ["N", "4i", -0.0666, 0, 0.4903], ["I", "4i", 0.3408, 0, 0.1866]], "relaxed_in": "r²SCAN+rVV10", "starting_structure": "a calculated one from the Alexandria database"}, "values": {"electron_mass_mₑ": 0.84, "electron_masses_by_direction_mₑ": {"normal to the bc plane": 0.51, "along b": 0.75, "along c": 4.2}, "electron_mass_within_layers_mₑ": 0.6, "electron_density_of_states_mass_mₑ": 1.9, "effective_density_of_conduction_states_at_300_K_per_cm3": 6.6e+19, "conduction_bottom_at": "zone-boundary point k = (0.5, 0.5, 0)", "distance_to_the_next_conduction_band_eV": 0.59, "hole_mass_mₑ": 2.7, "hole_masses_by_direction_mₑ": {"along a": 1.6, "along b": 2.2, "normal to the ab plane": "over 50"}, "hole_mass_within_layers_mₑ": 1.9, "hole_density_of_states_mass_mₑ": 4.7, "effective_density_of_valence_states_at_300_K_per_cm3": 2.6e+20, "valence_top_at": "Γ", "distance_to_the_next_valence_band_eV": 0.01}, "ground_state": {"method": "r²SCAN+rVV10", "program": "dft", "energy_above_hull_meV_per_atom": 24, "magnetic_order": "none"}, "notes_on_the_results": {"notes": ["Holes, whose edge lies at Γ: 1.62 mₑ along a, 2.16 along b and 52 normal to the ab plane, with a harmonic mean of 2.73. Within the layers the mass runs from 1.62 mₑ along a to 2.16 along b, with a harmonic mean of 1.85. Their density-of-states mass, with all bands and valleys, is 4.72 mₑ. At the edge's own wavevector, the next band lies 0.02 eV lower. Among the states within 0.1 eV of the edge, that vertical distance falls to about 0.01 eV.", "A check of the slopes at some points suggests that the interpolation makes the holes about 13% too heavy.", "The remaining notes are on the crystal's structure and ground state.", "The crystal's relaxation moved far from the starting structure."]}, "run_times": {"this_property": ["r²SCAN+rVV10 single point with band energies, 2 runs (5 atoms, 50 k-points): 8 s (bands at 1 k-point) and 16 s (bands at 82 k-points) on 4 vCPUs (Intel Xeon).", "r²SCAN+rVV10 single point with band energies, 4 runs (5 atoms, 50 k-points): from 5 s (bands at 258 k-points) to 19 s (bands at 320 k-points) on 16 vCPUs, summing to 45 s.", "BoltzTraP2, band interpolation and Boltzmann transport (5 atoms, 4 bands, 601 irreducible k-points): 8 s on 4 vCPUs (AMD EPYC).", "Together these used 14 vCPU-minutes."]}}